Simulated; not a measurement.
{"formula": "Sm2Mn3Sb4S12", "space_group": "P-1", "property": "relaxed structure and ground state", "method": {"name": "optB88-vdW", "program": "VASP 6.6.1", "in_general": "The crystal is relaxed with density functional theory in VASP, a plane-wave PAW code, using optB88-vdW, a nonlocal van der Waals functional, with spin. DFT starts from a learned potential's guess (PET-MAD or PET-OMat) where that lies near the starting structure, and from the starting structure too where the guess goes far. A few collinear magnetic orders are tried wherever a moment survives, and the relaxation keeps the starting symmetry unless such an order lowers it. All this is at 0 K, for perfectly ordered crystals, without zero-point energy, spin–orbit coupling or a Hubbard U. VASP gives the energies, forces and stresses, and our own optimiser moves the atoms and the cell, with the stress corrected for the finite cutoff.", "caveats": ["Sm's empty 4f level may really lie below the conduction band, and narrow the gap.", "Holding 4f in the core can leave false steps in formation energy against La and Lu, which keep it in the valence. We haven't measured them in optB88-vdW. A frozen 4f shell overstates the lanthanides' contraction. In our r²SCAN tests against measured cells, insulators' volumes were typically 2% too large with Pr or Nd and 1 to 2% too small with Dy to Tm, against 0.5% too large with Y, La or Lu.", "This functional's exchange is a GGA's, which makes a magnetic insulator's gap far too narrow, or closes it. In our test rev-vdW-DF2 gave NiCl₂ 1.0 eV, where HSE06 gave 4.2.", "Our PAW files hold the 4f electrons of Sm in the core, as those of a trivalent ion, so its 4f moments and levels are left out unless a method treats that shell by name."]}, "notes": ["Sm is calculated as trivalent, with its 4f electrons held in the core, so their moment and levels are left out.", "This functional's exchange is a GGA's, which makes a magnetic insulator's gap far too narrow, or closes it. In our test rev-vdW-DF2 gave NiCl₂ 1.0 eV, where HSE06 gave 4.2."], "values": {"volume_Å3_per_atom": 21.97, "density_g_per_cm3": 4.81, "formation_energy_eV_per_atom": -0.883, "band_gap_eV": 0.81, "least_direct_gap_eV": 0.97, "magnetic_order_without_4f_moments": "antiferromagnetic", "net_spin_moment_without_4f_moments_μB_per_formula_unit": 0.0, "largest_atomic_spin_moment_without_4f_moments_μB": 4.06}, "structure": {"cell": {"a": 3.887, "b": 10.166, "c": 12.053, "alpha": 93.18, "beta": 98.43, "gamma": 100.64}, "sites": [["Sm", "2i", 0.1161, 0.3443, 0.8625], ["Mn", "1a", 0, 0, 0], ["Mn", "2i", 0.2455, 0.9948, 0.385], ["Sb", "2i", 0.2816, 0.7366, 0.8158], ["Sb", "2i", 0.4919, 0.3374, 0.5492], ["S", "2i", 0.0871, 0.4761, 0.6513], ["S", "2i", 0.1354, 0.0797, 0.1981], ["S", "2i", 0.1777, 0.8632, 0.5462], ["S", "2i", 0.267, 0.4432, 0.1024], ["S", "2i", 0.4159, 0.8205, 0.0239], ["S", "2i", 0.4848, 0.1973, 0.7127]], "relaxed_in": "optB88-vdW", "starting_structure": "a measured one from the Crystallography Open Database", "before_relaxation": {"space_group": "C2/m", "cell": {"a": 19.878, "b": 3.903, "c": 14.875, "beta": 126.63}, "sites": [["Sm", "4i", 0.24, 0, 0.1333], ["Mn", "2a", 0, 0, 0], ["Mn", "4i", 0.1987, 0, 0.3779], ["Sb", "4i", 0.1056, 0, 0.551], ["Sb", "4i", 0.4627, 0, 0.1893], ["S", "4i", 0.0561, 0, 0.1966], ["S", "4i", 0.1702, 0, 0.8946], ["S", "4i", 0.2549, 0, 0.7081], ["S", "4i", 0.348, 0, 0.5503], ["S", "4i", 0.3959, 0, 0.9754], ["S", "4i", 0.4107, 0, 0.346]]}}, "measured": ["The calculation began from the structure of COD 4316011 (Zhao et al., Inorganic Chemistry, 2010, doi:10.1021/ic9025206)."], "notes_on_the_results": {"notes": ["Relaxed Sm₂Mn₃Sb₄S₁₂: space group P-1, 21 atoms in the primitive cell, 21.97 Å³ per atom, 4.81 g/cm³", "The crystal began in space group C2/m with 21 atoms in the primitive cell, and lost some of that symmetry.", "Neighbours: Sm has 8 S at 2.88 to 2.97 Å. Mn1 has 6 S (2 at 2.43, 2 at 2.65 and 2 at 2.70 Å) [MnS₆ octahedron, uneven bonds, angles 86 to 94°]. Mn2 has 6 S (5 at 2.43 to 2.68 and 1 at 3.16 Å) and 1 Mn at 3.14 Å [MnS₆ octahedron, uneven bonds, angles 81 to 102°]. Sb1 has 6 S at 2.55 to 3.12 Å [1 more S at 3.56 Å]. Sb2 has 5 S at 2.50 to 3.03 Å [1 more S at 3.55 Å]. S1 has 3 Sb (1 at 2.57, 1 at 2.68 and 1 at 3.12 Å) and 1 Sm at 2.94 Å. S2 has 2 Mn at 2.43 and 2.46 Å and 2 Sb at 2.69 Å. S3 has 3 Mn (1 at 2.43, 1 at 2.44 and 1 at 2.57 Å) and 2 Sb at 2.88 and 3.03 Å. S4 has 2 Sb at 2.87 and 2.88 Å and 3 Sm (1 at 2.88, 1 at 2.89 and 1 at 2.95 Å). S5 has 1 Sb at 2.55 Å, 2 Mn at 2.65 and 2.70 Å and 2 Sm at 2.94 and 2.96 Å. S6 has 1 Sb at 2.50 Å, 2 Mn at 2.68 and 3.16 Å and 2 Sm at 2.93 and 2.97 Å. The shortest Sb–Sb distance is 3.57 Å, Mn–Sb 3.80 Å, Sm–Sm 3.89 Å and Sm–Mn 3.93 Å.", "Formation energy: −0.883 eV per atom, from rhombohedral Sm (space group R-3m), antiferromagnetic γ-Mn (space group I4/mmm, not its usual form), rhombohedral Sb (space group R-3m) and orthorhombic S₈ (space group Fddd).", "Holding 4f in the core can leave false steps in formation energy against La and Lu, which keep it in the valence. We haven't measured them in optB88-vdW. A frozen 4f shell overstates the lanthanides' contraction. In our r²SCAN tests against measured cells, insulators' volumes were typically 2% too large with Pr or Nd and 1 to 2% too small with Dy to Tm, against 0.5% too large with Y, La or Lu. Sm's empty 4f level may really lie below the conduction band, and narrow the gap.", "Magnetism: antiferromagnetic, with no net moment. Spins are opposed in all of the Mn2–Mn2 pairs at 3.14 Å and in none at 3.60 Å. The spins form alternating (102) layers, 3.0 Å apart. The pairs that S bridges at over 140° are Mn–S–Mn at 4.60 Å (140°), all opposed. The moments within atomic spheres, whose radii are about 0.4 of each atom's shortest bond and so grow with it, are Mn1 ±4.06, Mn2 ±3.98 μB. Sm's 4f moment is left out, since its 4f electrons are held in the core.", "This is the lowest state found from 16 collinear starts. On one structure from earlier in the search, far from the final one, rougher runs with fewer k-points give the states these energies in meV per Mn, by the share of pairs that are opposed: this order (half of Mn2–Mn2 at 3.36 Å and all of Mn1–Mn2 at 4.60 Å), −93; half of Mn2–Mn2 at 3.36 Å and none of Mn1–Mn2 at 4.60 Å, −69; all of Mn2–Mn2 at 3.36 Å and half of Mn1–Mn2 at 4.60 Å, −67; parallel, 0. With each relaxed and with the full k-points, this state lies 79 meV per Mn below parallel spins. The list leaves out further states, from −35 up.", "Band gap (optB88-vdW): 0.81 eV, indirect. The least direct gap is 0.97 eV. That is in the zone of the magnetic cell, which is twice as large as the crystal's primitive cell and folds its bands."]}, "run_times": {"this_calculation": ["The learned potential PET-OMat, first guess at the structure, which DFT may not use (21 atoms): 16 s on 4 vCPUs (AMD EPYC).", "VASP, optB88-vdW single point, 22 runs (spin-polarised): from 2.5 min (21 atoms, 12 k-points, light settings) to 25 min (42 atoms, 24 k-points) on 32 vCPUs, summing to 3.0 h.", "The learned potential PET-OMat, finite-difference Hessian to precondition DFT's relaxation, 2 runs: 10 s (21 atoms) and 14 s (42 atoms) on 4 vCPUs (Intel Xeon).", "VASP, optB88-vdW relaxation, 2 runs (spin-polarised): 15 min (21 atoms, 24 k-points, 4 steps) and 59 min (42 atoms, 12 k-points, 8 steps) on 32 vCPUs (AMD EPYC).", "VASP, optB88-vdW single point with band energies (42 atoms, 24 k-points, bands at 223 k-points, spin-polarised): 4.9 h on 32 vCPUs (AMD EPYC).", "Together these used 290 vCPU-hours."]}}